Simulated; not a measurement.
{"formula": "Nb3AuGa", "space_group": "P2_13", "property": "Bader charges", "method": {"name": "r²SCAN, with Bader's analysis of the density", "program": "our DFT code", "known_error": "In our tests on over 100 crystals, our DFT code's and VASP's mean charges of an element differed by 0.01 e in the median, and by about 0.3 e at most, in perchlorates, where our DFT code's match a calculation with all the electrons."}, "notes": ["A Bader charge is not an oxidation state: in a salt it's usually smaller, and in an alloy it also counts how the atoms share the space.", "Our own script averages the atoms' charges, and gives any maximum of the density on a bond between two like atoms of a non-metal or metalloid to those atoms.", "Electrons between the atoms, as in an electride, count as an atom's unless the density has a maximum there.", "The values leave out spin–orbit coupling."], "values": {"mean_charges_e": {"Nb": 0.57, "Au": -1.51, "Ga": -0.2}, "mean_basin_volumes_Å3": {"Nb": 16.7, "Au": 20.9, "Ga": 14.4}}, "structure": {"cell": {"a": 6.988}, "sites": [["Nb", "12b", 0.0436, 0.1324, 0.7972], ["Au", "4a", 0.5648, 0.5648, 0.5648], ["Ga", "4a", 0.1861, 0.1861, 0.1861]], "relaxed_in": "r²SCAN", "starting_structure": "a calculated one from the Open Quantum Materials Database"}, "ground_state": {"method": "r²SCAN", "program": "our DFT code", "energy_above_hull_meV_per_atom": 88, "magnetic_order": "none"}, "run_times": {"this_property": ["Our DFT code, r²SCAN single point with Bader charges (20 atoms, 250 k-points): 86 s on 4 vCPUs (Intel Xeon)."]}}